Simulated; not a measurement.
{"material": "amorphous Sb₂₇S₇₃", "family": "infrared chalcogenide glasses", "design": {"base": "S", "second": "Sb", "second_percent": 27, "third": null, "third_percent": 0, "fourth": null, "fourth_percent": 0}, "nominal_atomic_percent": {"S": 73.0, "Sb": 27.0}, "method": "One cell of this glass. A learned potential (a NEP) made a melt of about 100 atoms at 1400 K. The DFT code then cooled it on r²SCAN+rVV10's own forces, from 1200 to 300 K at 14 K/ps under 0.3 GPa, at Γ, with large-core PAW datasets, a cutoff of 300 eV, a smearing of 0.15 eV, steps of 7 fs and a loose convergence of the electrons. It then relaxed the atoms and the volume at 0 K, with its usual datasets. One cell's values scatter about the glass's. The load was chosen to bring six trial glasses near their measured densities when a learned potential cooled them. So fast a quench leaves more disorder than a real glass has, and the composition may really crystallise or unmix. The DFT code calculated the cells in r²SCAN+rVV10 at Γ, without spin. A cell counts as relaxed if no force is over 0.15 eV/Å. A learned potential proposes how the ions follow a strain or a field, and directions in which it slides are pinned. That can leave one cell's modulus a fifth too high. The moduli are Voigt's averages, an upper bound. Neighbours are counted within 0.4 Å of the sum of their covalent radii but not across four-membered rings, and their means are over the atoms. The mean bond length averages each kind of bond's median. The formation energy is from the elements' crystals, in the same build and at the same cutoff but on their own k-meshes, with no correction. The electrons' responses are plain r²SCAN's. ε∞ and the Born charges are by perturbation theory, on a shifted 2×2×2 mesh. The spectrum is the DFT code's, of independent electrons on a 2×2×2 mesh, with the empty bands raised by HSE06's shift. Tauc's line is fitted where α is 100,000 to 400,000 per cm. The index is at 1550 nm, from that spectrum alone. The index leaves out the defects' absorption, below the Tauc gap or under 0.25 eV in r²SCAN. From that cut up to the foot of the range of Tauc's fit, or to 0.2 eV above the cut if that is higher, ε₂ is capped by a curve of Tauc's form, (1 − cut/E)², which is scaled to meet the spectrum there, so that ε₂ falls to zero with no step. That shape is a choice. The cut, and the share of ε₂ that the cap keeps, are the whole glass's. A nearly gapless cell's index can be a fifth from the others'. In plain r²SCAN this cell's gap is 1.66 eV at Γ, but 1.56 eV on the spectrum's mesh, so a gap at Γ overstates its band gap.", "check_against_measurements": "None of these values has been checked against measurements.", "atoms_in_the_cell": {"S": 71, "Sb": 26}, "density_g_per_cm3": 3.366, "youngs_modulus_gpa": null, "mean_coordination": 2.351, "mean_bond_length_angstrom": 2.376, "formation_energy_ev_per_atom": -0.113, "static_dielectric_constant": 13.066, "refractive_index": 2.555, "tauc_gap_ev": 2.004, "bulk_modulus_gpa": null, "shear_modulus_gpa": null, "electronic_dielectric_constant": 6.693, "hse06_gap_between_levels_at_gamma_ev": 2.141, "failures": [], "structure_relaxed_by_dft": {"cubic_cell_side_angstrom": 13.899, "positions_angstrom": {"S": [[13.337, 7.873, 2.111], [9.308, 10.983, 0.998], [1.89, 4.851, 8.326], [7.376, 12.682, 7.975], [10.948, 9.792, 8.8], [3.385, 2.179, 10.186], [12.885, 3.914, 7.578], [2.641, 11.965, 13.009], [13.698, 0.72, 2.4], [13.08, 0.798, 10.173], [12.551, 9.779, 6.125], [7.79, 1.888, 11.352], [7.631, 5.493, 3.932], [2.432, 8.317, 8.63], [0.006, 6.415, 10.934], [1.193, 11.801, 4.551], [9.952, 12.357, 10.671], [7.264, 3.624, 0.394], [4.477, 8.281, 13.777], [7.58, 11.699, 0.082], [3.668, 13.507, 7.488], [11.166, 1.507, 10.276], [11.365, 12.424, 4.234], [6.74, 0.091, 2.858], [11.21, 6.38, 0.012], [13.184, 6.493, 0.566], [10.195, 5.163, 1.353], [12.612, 9.203, 9.876], [8.789, 7.082, 11.443], [2.508, 8.53, 5.503], [2.412, 11.587, 9.737], [1.724, 12.711, 11.327], [4.369, 11.441, 1.914], [13.473, 12.405, 7.7], [9.488, 10.457, 10.085], [2.432, 1.846, 0.573], [4.859, 3.082, 6.801], [13.488, 3.597, 5.636], [13.574, 0.49, 8.173], [7.965, 5.252, 10.926], [5.022, 8.924, 10.356], [4.115, 4.849, 0.655], [5.579, 8.415, 2.978], [6.395, 2.149, 7.82], [3.766, 5.899, 11.053], [2.185, 5.314, 0.141], [9.674, 8.318, 3.338], [5.544, 11.124, 5.37], [6.527, 9.575, 11.553], [1.362, 10.493, 13.763], [10.484, 1.138, 6.53], [13.071, 2.941, 13.432], [2.691, 3.848, 3.723], [3.141, 6.558, 5.669], [13.707, 11.408, 0.822], [5.436, 0.472, 13.678], [10.898, 2.069, 3.218], [10.409, 10.04, 13.482], [10.678, 6.496, 8.815], [5.858, 4.546, 3.68], [7.372, 8.015, 12.616], [13.834, 6.903, 3.887], [11.156, 13.705, 13.697], [7.423, 8.857, 7.846], [8.322, 13.616, 4.134], [3.114, 0.56, 4.109], [11.363, 3.565, 10.35], [3.373, 9.415, 7.127], [7.405, 7.52, 6.251], [4.201, 12.382, 9.175], [10.419, 5.259, 5.346]], "Sb": [[11.796, 11.78, 12.342], [5.985, 0.113, 6.443], [8.33, 6.813, 1.954], [13.499, 0.546, 13.775], [12.389, 0.857, 4.786], [1.845, 13.072, 2.538], [4.042, 2.183, 2.451], [7.757, 0.243, 0.527], [13.154, 6.994, 8.715], [3.874, 5.888, 3.015], [6.415, 10.763, 3.054], [9.846, 7.669, 5.738], [2.767, 2.179, 7.924], [11.243, 11.745, 6.832], [9.042, 3.654, 12.533], [1.72, 4.448, 10.828], [12.308, 4.907, 3.796], [3.873, 6.312, 8.293], [13.08, 10.638, 3.84], [9.017, 2.028, 4.822], [10.438, 4.186, 8.094], [7.753, 10.846, 6.405], [5.751, 2.67, 12.549], [3.418, 9.141, 1.907], [3.062, 8.217, 11.802], [0.781, 3.531, 1.338]]}}, "notes_on_the_results": {"why_null": "Values of youngs_modulus_gpa, bulk_modulus_gpa and shear_modulus_gpa that aren't known to be sound are left out."}, "run_times": ["melt and quench on a learned NEP in LAMMPS, and an anneal on PET-MAD-S 1.6, of which only 4 hot melts are used here, 6 runs (97 to 103 atoms): 1,552 to 1,796 s each on 4 vCPUs (AMD EPYC).", "r²SCAN+rVV10 dynamics in the DFT code, for one of a quench's four stages, 16 runs (97 to 103 atoms): 232 to 448 s each on one H100.", "r²SCAN+rVV10 relaxation, 4 runs (97 to 103 atoms): 39 to 432 s each on 8 vCPUs (AMD EPYC, Intel Xeon).", "r²SCAN optical spectrum and HSE06 levels in the DFT code, 4 runs (97 to 103 atoms): 137 to 170 s each on 16 vCPUs (Intel Xeon).", "r²SCAN+rVV10 elastic constants in the DFT code, with the ions' moves proposed by the learned potential PET-MAD-S 1.6, 4 runs (97 to 103 atoms): 174 to 441 s each on 16 vCPUs (AMD EPYC, Intel Xeon).", "r²SCAN response to a field in the DFT code, 4 runs (97 to 103 atoms): 15 to 21 s each on one H100.", "r²SCAN+rVV10 force constants in the DFT code, along moves proposed by the learned potential PET-MAD-S 1.6, 4 runs (97 to 103 atoms): 139 to 221 s each on 16 vCPUs (AMD EPYC, Intel Xeon)."]}